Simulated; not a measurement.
{"formula": "La5Zn2Ga5", "space_group": "C2/m", "property": "orbital make-up of the electronic states", "method": {"name": "r²SCAN, with Löwdin's projections of the states", "program": "our DFT code", "known_error": "In our tests on 61 crystals, our DFT code and VASP agreed within 0.05 eV on a centre and 1 point on a share nine times in ten, but another choice of orbitals often changes a share by 10 to 60% of itself, and typically moves a centre by 0.1 eV, or by 0.3 for an early metal's d and 0.7 for a metal's p."}, "notes": ["Our DFT code projects the states on free atoms' orbitals, made orthogonal by Löwdin's method, and our own script averages over energy, so counts and shares are approximate.", "A shell's centre is the mean energy of the middle 80% of its filled states, over all its element's atoms, and its marks are the means around their 10% and 90% points. Its count includes its share of the bonds, so a formally empty shell has one too.", "In our tests against measurement (in arXiv:1505.05245 and arXiv:2007.11150), r²SCAN put the d states of Zn and Cd 1.6 to 3.2 eV too high.", "Energies are from the Fermi level, and states are counted down to −12 eV, or −17 for La 5d, Zn 3d, Ga 4s and Ga 4p. A shell may have gaps between its marks, so its centre is a mean and needn't be a level. Weight in a distant band can pull a mark far out, and the centre too.", "Densities of states are of both spins, and are converged to about 5%, except beside narrow peaks and in dips. Those at the Fermi level are averaged over about 0.1 eV, so beside a steep edge they take in its tail.", "The rest of the states lies in shells that aren't named, such as most elements' outer s, or in no orbital, as between the atoms. Most metals' empty p shells aren't projected on, so their neighbours' counts and shares take in part of that weight.", "The d shell of La is wide enough to take in part of the neighbours' states, so its weight in the filled states and at the Fermi level can be too high.", "The f shell of La is empty in the free atom, so its count is mixed in from other states, and its weight in the filled states and at the Fermi level depends much on the projection."], "values": {"filled_shells": {"La 5d": {"electrons_per_atom": 2.2, "centre_eV": -1.68, "lower_mark_eV": -5.9, "upper_mark_eV": -0.3}, "La 4f": {"electrons_per_atom": 0.1, "centre_eV": -1.06, "lower_mark_eV": -4.2, "upper_mark_eV": -0.2}, "Zn 3d": {"electrons_per_atom": 9.9, "centre_eV": -7.36, "lower_mark_eV": -7.6, "upper_mark_eV": -7.1}, "Ga 4s": {"electrons_per_atom": 1.2, "centre_eV": -5.98, "lower_mark_eV": -7.7, "upper_mark_eV": -3.3}, "Ga 4p": {"electrons_per_atom": 2.3, "centre_eV": -1.53, "lower_mark_eV": -5.0, "upper_mark_eV": -0.3}}, "states_at_the_fermi_level_per_eV_per_atom": 0.57, "mean_states_per_eV_per_atom_in_ranges_from_the_fermi_level": {"−1.5 to 0 eV": 0.86, "−0.3 to 0 eV": 0.7, "0 to 0.3 eV": 0.57, "0 to 1.5 eV": 0.62}, "shares_at_the_fermi_level_percent": {"La 5d": 55, "Ga 4p": 31, "La 4f": 6, "Ga 4s": 1, "the rest": 6}, "states_at_the_fermi_level_per_eV_per_atom_of_its_element": {"La 5d": 0.75, "La 4f": 0.081, "Zn 3d": 0.013, "Ga 4s": 0.014, "Ga 4p": 0.42}}, "structure": {"cell": {"a": 15.606, "b": 4.383, "c": 11.498, "beta": 128.86}, "sites": [["La", "2a", 0, 0, 0], ["La", "4i", 0.2987, 0, 0.3991], ["La", "4i", 0.3693, 0, 0.1923], ["Zn", "4i", 0.4068, 0, 0.7504], ["Ga", "2c", 0, 0, 0.5], ["Ga", "4i", 0.0722, 0, 0.3472], ["Ga", "4i", 0.3154, 0, 0.8804]], "relaxed_in": "r²SCAN", "starting_structure": "a calculated one from the Alexandria database"}, "ground_state": {"method": "r²SCAN", "program": "our DFT code", "energy_above_hull_meV_per_atom": 83, "magnetic_order": "none"}, "notes_on_the_results": {"notes": ["Within 1.5 eV of the Fermi level the density of states, per eV and atom and averaged over about 0.1 eV, is highest (1.12) at −0.65 eV. It stays above half of that from −1.68 to +0.03 eV, which reaches beyond those 1.5 eV. Within 1.5 eV of the Fermi level it is lowest (0.40) at +0.90 eV."]}, "run_times": {"this_property": ["Our DFT code, r²SCAN single point with density of states (12 atoms, 9×9×9 k-mesh, 16×16×16 k-mesh for the density of states): 5.2 min on 16 vCPUs (AMD EPYC)."]}}